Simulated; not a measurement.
{"formula": "Tl2Tm2PaS6", "space_group": "C2/m", "property": "band gap", "method": {"name": "HSE06, without phonons or spin–orbit coupling", "program": "our DFT code", "known_error": "We have no test on such magnets, and in our tests on four magnetic dioxides of actinides HSE06 missed the measured gap by 0.3 eV on average."}, "notes": ["The least direct gap is taken within one spin.", "HSE06's band edges were sought on its k-mesh, at points where the ground state's bands lie at or near their edges, and where its own levels pointed to a narrower gap. So a place that symmetry doesn't fix is usually taken from those bands, and is only rough.", "Real 4f levels can lie within the gap, and absorb light below it.", "Spin–orbit coupling, which is left out, splits a partly filled f shell, and may change this gap markedly.", "Coordinates of k are in the reciprocal axes of the conventional cell.", "The remaining notes are on the crystal's structure and ground state.", "Few compounds of Pa have been made, so a missing competing phase is likelier than usual.", "Tm is calculated as trivalent, with its 4f electrons held in the core, so their moment and levels are left out. Its PAW file is pslibrary's, regenerated with an added f projector that was set by agreement with VASP.", "Tm's empty 4f level may really lie below the conduction band, and narrow the gap.", "A partly filled 5f shell has several states in r²SCAN, and a calculation can end in one that is up to 0.1 eV per atom above the lowest, with another gap and another ranking of the magnetic orders.", "r²SCAN puts the filled 5f levels of protactinium too high and the empty ones too low, so the real gap may be much wider than r²SCAN's.", "The ground state's values with spin–orbit coupling are our DFT code's without it, plus the changes that VASP finds in r²SCAN, since our DFT code can't add it with our PAW files that hold 4f electrons in the core.", "r²SCAN+rVV10 can choose the wrong magnetic order, or give one to a crystal that really has none."], "caution": "The crystal's structure or ground state is in some doubt; see the notes after the results.", "structure": {"cell": {"a": 6.844, "b": 11.883, "c": 7.822, "beta": 107.02}, "sites": [["Tl", "4g", 0, 0.1668, 0], ["Tm", "4h", 0, 0.3335, 0.5], ["Pa", "2c", 0, 0, 0.5], ["S", "4i", 0.2702, 0, 0.3035], ["S", "8j", 0.2324, 0.1687, 0.6957]], "relaxed_in": "r²SCAN+rVV10", "starting_structure": "a calculated one from the Alexandria database"}, "values": {"band_gap_eV": 2.0, "gap_type": "indirect, but nearly direct", "valence_top_at": "zone-boundary point k = (0.5, 0.5, −0.5)", "conduction_bottom_at": "near k = (0.18, 1, −0.29)", "least_direct_gap_eV": 2.02, "least_direct_gap_at": "near k = (0.18, 1, −0.29)", "band_gap_with_spin_orbit_eV": null}, "ground_state": {"method": "r²SCAN+rVV10", "program": "our DFT code", "energy_above_hull_meV_per_atom": 40, "band_gap_eV": 0.63, "band_gap_with_spin_orbit_eV": 0.48, "magnetic_order_without_4f_moments": "ferromagnetic", "kind_of_order_is_decided_in_this_method": false}, "notes_on_the_results": {"notes": ["Both edges belong to the majority spin.", "HSE06 with spin–orbit coupling isn't set up here for magnets. The change that the coupling makes in VASP's r²SCAN would leave a gap of 1.86 eV, but what it does to this partly filled shell there needn't hold in HSE06.", "The remaining notes are on the crystal's structure and ground state.", "The ground state's moments on protactinium are the spins alone, without the orbital moments that spin–orbit coupling brings. The real moments on protactinium, and their order, may be quite different, or they may vanish.", "The magnetic order is undecided, since the lowest states are too close to rank with confidence.", "The ground state's band edges weren't searched for again with spin–orbit coupling, so its gap with that may be too wide."]}, "run_times": {"this_property": ["Our DFT code, HSE06 single point with band energies, 2 runs (11 atoms, 3×3×3 k-mesh, bands at 6 k-points, spin-polarised): 4.4 to 4.7 min each on 16 vCPUs (Intel Xeon).", "Our DFT code, PBEsol+U single point, 2 runs (11 atoms, 12 k-points, spin-polarised): 17 to 38 s each on 4 vCPUs (Intel Xeon).", "Our DFT code, PBEsol+U search for the lowest filling of the orbitals (11 atoms, 12 k-points, spin-polarised, light settings): 2.3 min on 4 vCPUs (Intel Xeon).", "Together these used 2.6 vCPU-hours."]}}